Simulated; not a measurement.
{"material": "amorphous Y₀.₆Ge₀.₄O₁.₇ on 4H-SiC", "family": "amorphous insulators on GaN and silicon carbide", "design": {"channel": "4H-SiC", "host": "Y", "guest": "Ge", "share": 0.4, "nitrogen": 0}, "what": "one periodic stack of amorphous Y₀.₆Ge₀.₄O₁.₇ and 4H-SiC(0001), with two interfaces", "formula": "Y22C120Ge15H24O75Si120", "method": "Quenched from the melt with the learned potential PET-MAD, and partly relaxed in r²SCAN with the channel's inner planes held. The barriers use this stack's line-up, HSE06 edges for the channel, and dielectric-dependent PBE0 edges for the vibrating glass. The channel is two mirrored halves, whose backs are capped with hydrogen and face each other across a gap.", "check_against_measurements": {"summary": "Barriers for holes were compared with 18 photoemission values from three groups, mostly of simple oxides on GaN. A change of insulator within one group's values was 0.63 eV off, against 1.03 eV for predicting no change, but among the metal oxides alone it was hardly better than predicting no change. Barriers for electrons failed the same check (1.6 eV off, no better than no change), and oxynitrides, the interface's own dipole and the other properties are unchecked.", "properties": {"barrier for holes": {"bar": "missed, with an error in a change of 0.63 eV, where 0.5 was allowed and predicting no change gives 1.03", "least_change_taken_as_resolved": "0.65 eV"}}, "failed": {"barrier for electrons": "an error in a change of 1.63 eV, against a bar of 0.50 and 1.60 for predicting no change"}}, "known_limit": "Against 12 measured cases on GaN and SiC, ten of this method's conduction edges were within about 0.8 eV, as often high as low. MgO's was about 3 eV too low, and that of an oxide of Al and Ti 1.5 eV too high. So a change in the barrier for electrons between insulators was no better than predicting none.", "caveats": ["By our own rule, a cell is partly crystallised if its cations' strongest Bragg peak is over half a perfect crystal's. Glassy ones have 0.15 to 0.4 of it, and some lie between.", "The hybrid's gaps of these glasses can miss those of real films by about 2 eV either way. Silica's is 9.9 eV against a measured 8.9 (Afanas'ev and Stesmans, 2000), and MgO's barriers on GaN are 2.3 eV for holes and 0.1 for electrons, against a measured 1.2 and 2.8 (Supardan and colleagues, 2019)."], "quench_ps": 13.8, "partly_crystallised": false, "strongest_bragg_peak_of_the_cations": 0.263, "barriers_ev": {"electrons": null, "holes": null}, "r2scan_gap_at_one_k_point_ev": 0.01, "largest_force_left_ev_angstrom": 0.114, "structure_from_learned_potential": {"lattice_angstrom": [[9.228, 5.328, 0.0], [-9.228, 5.328, 0.0], [0.0, 0.0, 45.552]], "sites_fractional": [["Si", 0.0011, 0.5013, 0.603], ["Si", 0.1657, 0.834, 0.6012], ["Si", 0.0052, 0.0032, 0.6029], ["Si", 0.1678, 0.3315, 0.5997], ["Si", 0.3307, 0.6653, 0.6017], ["Si", 0.335, 0.1711, 0.6002], ["Si", 0.4987, 0.5042, 0.5994], ["Si", 0.6672, 0.8315, 0.6039], ["Si", 0.5003, 0.0023, 0.6033], ["Si", 0.6624, 0.3357, 0.6029], ["Si", 0.8318, 0.6665, 0.6046], ["Si", 0.8339, 0.1699, 0.604], ["C", 0.1657, 0.6675, 0.5879], ["C", 0.3336, 0.002, 0.5883], ["C", 0.1674, 0.1662, 0.5866], ["C", 0.3314, 0.5011, 0.5866], ["C", 0.5003, 0.8339, 0.589], ["C", 0.5004, 0.3363, 0.587], ["C", 0.6687, 0.6686, 0.588], ["C", 0.8348, 0.0013, 0.59], ["C", 0.6662, 0.1698, 0.5893], ["C", 0.8327, 0.5001, 0.5895], ["C", 0.9981, 0.8333, 0.5888], ["C", 0.0009, 0.3348, 0.5883], ["Si", 0.1663, 0.6665, 0.5465], ["Si", 0.3335, 0.0002, 0.5466], ["Si", 0.1663, 0.166, 0.5458], ["Si", 0.3329, 0.5005, 0.5458], ["Si", 0.5004, 0.8336, 0.5472], ["Si", 0.5005, 0.3337, 0.5459], ["Si", 0.6678, 0.6677, 0.5467], ["Si", 0.8334, 0.0001, 0.5476], ["Si", 0.6667, 0.1674, 0.5473], ["Si", 0.8331, 0.4999, 0.5473], ["Si", 0.9989, 0.833, 0.547], ["Si", 0.9996, 0.3335, 0.5468], ["C", 0.1667, 0.5, 0.5326], ["C", 0.3333, 0.8333, 0.5326], ["C", 0.1667, 1.0, 0.5326], ["C", 0.3333, 0.3333, 0.5326], ["C", 0.5, 0.6667, 0.5326], ["C", 0.5, 0.1667, 0.5326], ["C", 0.6667, 0.5, 0.5326], ["C", 0.8333, 0.8333, 0.5326], ["C", 0.6667, 1.0, 0.5326], ["C", 0.8333, 0.3333, 0.5326], ["C", 0.0, 0.6667, 0.5326], ["C", 0.0, 0.1667, 0.5326], ["Si", 0.1667, 0.5, 0.4911], ["Si", 0.3333, 0.8333, 0.4911], ["Si", 0.1667, 1.0, 0.4911], ["Si", 0.3333, 0.3333, 0.4911], ["Si", 0.5, 0.6667, 0.4911], ["Si", 0.5, 0.1667, 0.4911], ["Si", 0.6667, 0.5, 0.4911], ["Si", 0.8333, 0.8333, 0.4911], ["Si", 0.6667, 1.0, 0.4911], ["Si", 0.8333, 0.3333, 0.4911], ["Si", 0.0, 0.6667, 0.4911], ["Si", 0.0, 0.1667, 0.4911], ["C", 0.1667, 0.6667, 0.4772], ["C", 0.3333, 0.0, 0.4772], ["C", 0.1667, 0.1667, 0.4772], ["C", 0.3333, 0.5, 0.4772], ["C", 0.5, 0.8333, 0.4772], ["C", 0.5, 0.3333, 0.4772], ["C", 0.6667, 0.6667, 0.4772], ["C", 0.8333, 0.0, 0.4772], ["C", 0.6667, 0.1667, 0.4772], ["C", 0.8333, 0.5, 0.4772], ["C", 0.0, 0.8333, 0.4772], ["C", 0.0, 0.3333, 0.4772], ["Si", 0.1667, 0.6667, 0.4358], ["Si", 0.3333, 0.0, 0.4358], ["Si", 0.1667, 0.1667, 0.4358], ["Si", 0.3333, 0.5, 0.4358], ["Si", 0.5, 0.8333, 0.4358], ["Si", 0.5, 0.3333, 0.4358], ["Si", 0.6667, 0.6667, 0.4358], ["Si", 0.8333, 0.0, 0.4358], ["Si", 0.6667, 0.1667, 0.4358], ["Si", 0.8333, 0.5, 0.4358], ["Si", 0.0, 0.8333, 0.4358], ["Si", 0.0, 0.3333, 0.4358], ["C", 1.0, 0.5, 0.4221], ["C", 0.1667, 0.8333, 0.4221], ["C", 0.0, 0.0, 0.4221], ["C", 0.1667, 0.3333, 0.4221], ["C", 0.3333, 0.6667, 0.4221], ["C", 0.3333, 0.1667, 0.4221], ["C", 0.5, 0.5, 0.4221], ["C", 0.6667, 0.8333, 0.4221], ["C", 0.5, 1.0, 0.4221], ["C", 0.6667, 0.3333, 0.4221], ["C", 0.8333, 0.6667, 0.4221], ["C", 0.8333, 0.1667, 0.4221], ["Si", 1.0, 0.5, 0.3805], ["Si", 0.1667, 0.8333, 0.3805], ["Si", 0.0, 0.0, 0.3805], ["Si", 0.1667, 0.3333, 0.3805], ["Si", 0.3333, 0.6667, 0.3805], ["Si", 0.3333, 0.1667, 0.3805], ["Si", 0.5, 0.5, 0.3805], ["Si", 0.6667, 0.8333, 0.3805], ["Si", 0.5, 1.0, 0.3805], ["Si", 0.6667, 0.3333, 0.3805], ["Si", 0.8333, 0.6667, 0.3805], ["Si", 0.8333, 0.1667, 0.3805], ["C", 0.1667, 0.6667, 0.3667], ["C", 0.3333, 0.0, 0.3667], ["C", 0.1667, 0.1667, 0.3667], ["C", 0.3333, 0.5, 0.3667], ["C", 0.5, 0.8333, 0.3667], ["C", 0.5, 0.3333, 0.3667], ["C", 0.6667, 0.6667, 0.3667], ["C", 0.8333, 0.0, 0.3667], ["C", 0.6667, 0.1667, 0.3667], ["C", 0.8333, 0.5, 0.3667], ["C", 0.0, 0.8333, 0.3667], ["C", 0.0, 0.3333, 0.3667], ["H", 0.1667, 0.6667, 0.3432], ["H", 0.3333, 0.0, 0.3432], ["H", 0.1667, 0.1667, 0.3432], ["H", 0.3333, 0.5, 0.3432], ["H", 0.5, 0.8333, 0.3432], ["H", 0.5, 0.3333, 0.3432], ["H", 0.6667, 0.6667, 0.3432], ["H", 0.8333, 0.0, 0.3432], ["H", 0.6667, 0.1667, 0.3432], ["H", 0.8333, 0.5, 0.3432], ["H", 0.0, 0.8333, 0.3432], ["H", 0.0, 0.3333, 0.3432], ["Si", 0.0015, 0.5004, 0.9999], ["Si", 0.1652, 0.8341, 0.9987], ["Si", 0.9974, 0.9976, 0.9982], ["Si", 0.1661, 0.3325, 0.9988], ["Si", 0.335, 0.6673, 0.9995], ["Si", 0.3311, 0.168, 0.001], ["Si", 0.4997, 0.5024, 0.0006], ["Si", 0.6678, 0.8372, 0.0025], ["Si", 0.5012, 0.0062, 1.0], ["Si", 0.6678, 0.3362, 0.9998], ["Si", 0.8316, 0.669, 0.9979], ["Si", 0.8374, 0.1698, 0.9983], ["C", 0.1693, 0.6691, 0.0131], ["C", 0.3331, 0.0011, 0.0138], ["C", 0.1644, 0.165, 0.0137], ["C", 0.3327, 0.5008, 0.014], ["C", 0.4987, 0.8374, 0.0139], ["C", 0.5004, 0.3356, 0.0139], ["C", 0.6661, 0.6683, 0.0145], ["C", 0.8347, 0.0028, 0.014], ["C", 0.669, 0.1698, 0.0135], ["C", 0.8328, 0.5021, 0.0132], ["C", 0.9991, 0.8328, 0.0133], ["C", 0.0008, 0.3338, 0.014], ["Si", 0.1673, 0.6672, 0.0547], ["Si", 0.3329, 0.9998, 0.0551], ["Si", 0.1657, 0.166, 0.0548], ["Si", 0.3328, 0.5, 0.055], ["Si", 0.4993, 0.8342, 0.0553], ["Si", 0.5002, 0.3339, 0.0552], ["Si", 0.667, 0.6668, 0.0553], ["Si", 0.8343, 0.001, 0.055], ["Si", 0.6676, 0.1674, 0.0549], ["Si", 0.8331, 0.5004, 0.0546], ["Si", 0.9997, 0.8332, 0.0545], ["Si", 1.0, 0.333, 0.0548], ["C", 0.1667, 0.5, 0.069], ["C", 0.3333, 0.8333, 0.069], ["C", 0.1667, 1.0, 0.069], ["C", 0.3333, 0.3333, 0.069], ["C", 0.5, 0.6667, 0.069], ["C", 0.5, 0.1667, 0.069], ["C", 0.6667, 0.5, 0.069], ["C", 0.8333, 0.8333, 0.069], ["C", 0.6667, 1.0, 0.069], ["C", 0.8333, 0.3333, 0.069], ["C", 0.0, 0.6667, 0.069], ["C", 0.0, 0.1667, 0.069], ["Si", 0.1667, 0.5, 0.1105], ["Si", 0.3333, 0.8333, 0.1105], ["Si", 0.1667, 1.0, 0.1105], ["Si", 0.3333, 0.3333, 0.1105], ["Si", 0.5, 0.6667, 0.1105], ["Si", 0.5, 0.1667, 0.1105], ["Si", 0.6667, 0.5, 0.1105], ["Si", 0.8333, 0.8333, 0.1105], ["Si", 0.6667, 1.0, 0.1105], ["Si", 0.8333, 0.3333, 0.1105], ["Si", 0.0, 0.6667, 0.1105], ["Si", 0.0, 0.1667, 0.1105], ["C", 0.1667, 0.6667, 0.1244], ["C", 0.3333, 0.0, 0.1244], ["C", 0.1667, 0.1667, 0.1244], ["C", 0.3333, 0.5, 0.1244], ["C", 0.5, 0.8333, 0.1244], ["C", 0.5, 0.3333, 0.1244], ["C", 0.6667, 0.6667, 0.1244], ["C", 0.8333, 0.0, 0.1244], ["C", 0.6667, 0.1667, 0.1244], ["C", 0.8333, 0.5, 0.1244], ["C", 0.0, 0.8333, 0.1244], ["C", 0.0, 0.3333, 0.1244], ["Si", 0.1667, 0.6667, 0.1658], ["Si", 0.3333, 0.0, 0.1658], ["Si", 0.1667, 0.1667, 0.1658], ["Si", 0.3333, 0.5, 0.1658], ["Si", 0.5, 0.8333, 0.1658], ["Si", 0.5, 0.3333, 0.1658], ["Si", 0.6667, 0.6667, 0.1658], ["Si", 0.8333, 0.0, 0.1658], ["Si", 0.6667, 0.1667, 0.1658], ["Si", 0.8333, 0.5, 0.1658], ["Si", 0.0, 0.8333, 0.1658], ["Si", 0.0, 0.3333, 0.1658], ["C", 1.0, 0.5, 0.1795], ["C", 0.1667, 0.8333, 0.1795], ["C", 0.0, 0.0, 0.1795], ["C", 0.1667, 0.3333, 0.1795], ["C", 0.3333, 0.6667, 0.1795], ["C", 0.3333, 0.1667, 0.1795], ["C", 0.5, 0.5, 0.1795], ["C", 0.6667, 0.8333, 0.1795], ["C", 0.5, 1.0, 0.1795], ["C", 0.6667, 0.3333, 0.1795], ["C", 0.8333, 0.6667, 0.1795], ["C", 0.8333, 0.1667, 0.1795], ["Si", 1.0, 0.5, 0.2211], ["Si", 0.1667, 0.8333, 0.2211], ["Si", 0.0, 0.0, 0.2211], ["Si", 0.1667, 0.3333, 0.2211], ["Si", 0.3333, 0.6667, 0.2211], ["Si", 0.3333, 0.1667, 0.2211], ["Si", 0.5, 0.5, 0.2211], ["Si", 0.6667, 0.8333, 0.2211], ["Si", 0.5, 1.0, 0.2211], ["Si", 0.6667, 0.3333, 0.2211], ["Si", 0.8333, 0.6667, 0.2211], ["Si", 0.8333, 0.1667, 0.2211], ["C", 0.1667, 0.6667, 0.2349], ["C", 0.3333, 0.0, 0.2349], ["C", 0.1667, 0.1667, 0.2349], ["C", 0.3333, 0.5, 0.2349], ["C", 0.5, 0.8333, 0.2349], ["C", 0.5, 0.3333, 0.2349], ["C", 0.6667, 0.6667, 0.2349], ["C", 0.8333, 0.0, 0.2349], ["C", 0.6667, 0.1667, 0.2349], ["C", 0.8333, 0.5, 0.2349], ["C", 0.0, 0.8333, 0.2349], ["C", 0.0, 0.3333, 0.2349], ["H", 0.1667, 0.6667, 0.2584], ["H", 0.3333, 0.0, 0.2584], ["H", 0.1667, 0.1667, 0.2584], ["H", 0.3333, 0.5, 0.2584], ["H", 0.5, 0.8333, 0.2584], ["H", 0.5, 0.3333, 0.2584], ["H", 0.6667, 0.6667, 0.2584], ["H", 0.8333, 0.0, 0.2584], ["H", 0.6667, 0.1667, 0.2584], ["H", 0.8333, 0.5, 0.2584], ["H", 0.0, 0.8333, 0.2584], ["H", 0.0, 0.3333, 0.2584], ["O", 0.3081, 0.174, 0.8206], ["Y", 0.7763, 0.9462, 0.8585], ["O", 0.4971, 0.0002, 0.6388], ["Y", 0.165, 0.4678, 0.6677], ["O", 0.8245, 0.5286, 0.7229], ["Ge", 0.1802, 0.1726, 0.6597], ["O", 0.093, 0.8896, 0.8062], ["O", 0.6255, 0.5022, 0.6851], ["O", 0.7392, 0.2338, 0.9088], ["O", 0.889, 0.442, 0.8282], ["O", 0.6835, 0.9226, 0.6939], ["O", 0.0375, 0.0177, 0.6386], ["Y", 0.0714, 0.104, 0.7312], ["O", 0.4473, 0.46, 0.7768], ["O", 0.3429, 0.1955, 0.6366], ["O", 0.1486, 0.3858, 0.8427], ["Y", 0.6502, 0.6477, 0.785], ["Y", 0.4908, 0.8324, 0.6641], ["O", 0.9889, 0.6781, 0.914], ["O", 0.2058, 0.0417, 0.6838], ["O", 0.17, 0.8406, 0.9635], ["O", 0.8883, 0.8818, 0.729], ["O", 0.9864, 0.9908, 0.9631], ["O", 0.1984, 0.3424, 0.744], ["O", 0.1469, 0.6525, 0.7421], ["Y", 0.6989, 0.2443, 0.8104], ["O", 0.1224, 0.9753, 0.9121], ["O", 0.5586, 0.214, 0.8535], ["Ge", 0.2798, 0.9977, 0.8172], ["O", 0.1671, 0.3232, 0.9641], ["O", 0.4871, 0.5048, 0.635], ["O", 0.1698, 0.8287, 0.6369], ["O", 0.3481, 0.3203, 0.6821], ["O", 0.9811, 0.7422, 0.6896], ["Y", 0.6895, 0.9262, 0.7428], ["Ge", 0.1975, 0.4126, 0.8813], ["O", 0.8579, 0.0016, 0.9073], ["O", 0.5029, 0.5139, 0.9644], ["O", 0.6712, 0.2358, 0.7028], ["Y", 0.9163, 0.6681, 0.8276], ["O", 0.6218, 0.6784, 0.7326], ["Ge", 0.6176, 0.5553, 0.8647], ["Y", 0.0723, 0.1676, 0.9289], ["O", 0.5085, 0.2952, 0.7381], ["O", 0.3064, 0.8406, 0.9113], ["O", 0.0078, 0.5037, 0.6391], ["O", 0.6706, 0.5444, 0.8278], ["Y", 0.8573, 0.7977, 0.9222], ["O", 0.8305, 0.6616, 0.6402], ["Y", 0.0086, 0.3881, 0.7453], ["Y", 0.3901, 0.0708, 0.7192], ["Y", 0.8425, 0.4974, 0.6728], ["O", 0.4564, 0.9049, 0.7329], ["O", 0.2827, 0.8415, 0.6904], ["Y", 0.4333, 0.4639, 0.728], ["O", 0.0038, 0.5008, 0.9653], ["O", 0.0486, 0.3617, 0.9044], ["O", 0.6597, 0.8179, 0.6395], ["Ge", 0.5038, 0.3835, 0.6578], ["O", 0.5084, 0.0289, 0.9632], ["O", 0.6017, 0.7341, 0.9163], ["O", 0.0659, 0.1973, 0.6852], ["O", 0.654, 0.3272, 0.9633], ["Ge", 0.1556, 0.8352, 0.9244], ["O", 0.5374, 0.8391, 0.8363], ["O", 0.523, 0.768, 0.7773], ["O", 0.5811, 0.9727, 0.8865], ["O", 0.8368, 0.165, 0.9628], ["O", 0.3306, 0.5881, 0.8846], ["Y", 0.9192, 0.444, 0.9241], ["O", 0.3218, 0.6515, 0.6376], ["Ge", 0.9946, 0.9907, 0.8108], ["O", 0.1006, 0.4375, 0.7904], ["O", 0.6545, 0.8341, 0.9666], ["Ge", 0.5318, 0.8985, 0.8011], ["Ge", 0.1418, 0.8614, 0.6723], ["O", 0.981, 0.4105, 0.6956], ["Y", 0.9937, 0.7512, 0.7438], ["O", 0.3433, 0.6245, 0.7013], ["Ge", 0.304, 0.7413, 0.7221], ["Y", 0.3547, 0.7889, 0.8688], ["Y", 0.8331, 0.1642, 0.6859], ["Ge", 0.6944, 0.3524, 0.7332], ["O", 0.8106, 0.8553, 0.8118], ["O", 0.4649, 0.1777, 0.9112], ["O", 0.6416, 0.3467, 0.6398], ["Y", 0.6813, 0.0057, 0.9305], ["O", 0.1754, 0.3193, 0.6357], ["O", 0.6861, 0.0522, 0.7878], ["O", 0.053, 0.1135, 0.7822], ["O", 0.8838, 0.1504, 0.7334], ["O", 0.7742, 0.1544, 0.8475], ["O", 0.7874, 0.7258, 0.8721], ["Ge", 0.5088, 0.6667, 0.9482], ["Y", 0.3209, 0.1443, 0.8751], ["O", 0.8633, 0.6552, 0.7821], ["O", 0.8366, 0.1812, 0.6391], ["Y", 0.7575, 0.7544, 0.6889], ["O", 0.0125, 0.0509, 0.8466], ["O", 0.3417, 0.1712, 0.9651], ["Y", 0.2403, 0.3287, 0.7947], ["O", 0.1944, 0.9817, 0.742], ["O", 0.2415, 0.2819, 0.8922], ["O", 0.3573, 0.671, 0.9633], ["O", 0.1486, 0.6616, 0.8376], ["Ge", 0.0718, 0.4839, 0.8253], ["O", 0.7763, 0.3283, 0.7645], ["Ge", 0.4933, 0.1808, 0.9473], ["O", 0.2771, 0.9429, 0.8534], ["O", 0.8204, 0.6727, 0.963], ["O", 0.4153, 0.9809, 0.7983], ["Ge", 0.6563, 0.1567, 0.8751]]}, "structure_after_r2scan": {"lattice_angstrom": [[9.228, 5.328, 0.0], [-9.228, 5.328, 0.0], [0.0, 0.0, 45.552]], "sites_fractional": [["Si", 0.0019, 0.5, 0.6031], ["Si", 0.166, 0.833, 0.6014], ["Si", 0.0057, 0.0022, 0.6027], ["Si", 0.1681, 0.3299, 0.5998], ["Si", 0.331, 0.6637, 0.6019], ["Si", 0.3354, 0.1695, 0.6001], ["Si", 0.4989, 0.5023, 0.5996], ["Si", 0.6675, 0.8306, 0.6036], ["Si", 0.5006, 0.9999, 0.6035], ["Si", 0.6624, 0.3336, 0.6027], ["Si", 0.8325, 0.6651, 0.6047], ["Si", 0.8343, 0.1687, 0.6039], ["C", 0.1655, 0.6662, 0.5879], ["C", 0.3333, 0.0, 0.5883], ["C", 0.1674, 0.1646, 0.5864], ["C", 0.3312, 0.4992, 0.5866], ["C", 0.4994, 0.8316, 0.5886], ["C", 0.5002, 0.3343, 0.5867], ["C", 0.6681, 0.6663, 0.5878], ["C", 0.8345, 0.9994, 0.5896], ["C", 0.6655, 0.1671, 0.5891], ["C", 0.8324, 0.4978, 0.5893], ["C", 0.9976, 0.8314, 0.5887], ["C", 0.0005, 0.3327, 0.5881], ["Si", 0.1667, 0.6666, 0.5467], ["Si", 0.3339, 0.0002, 0.5467], ["Si", 0.1668, 0.1662, 0.5459], ["Si", 0.3332, 0.5005, 0.546], ["Si", 0.5004, 0.8334, 0.5472], ["Si", 0.5007, 0.3338, 0.546], ["Si", 0.6681, 0.6676, 0.5468], ["Si", 0.8339, 0.0002, 0.5476], ["Si", 0.6669, 0.1672, 0.5473], ["Si", 0.8335, 0.5, 0.5474], ["Si", 0.9993, 0.833, 0.5471], ["Si", 0.0001, 0.3337, 0.5468], ["C", 0.1667, 0.5, 0.5326], ["C", 0.3333, 0.8333, 0.5326], ["C", 0.1667, 1.0, 0.5326], ["C", 0.3333, 0.3333, 0.5326], ["C", 0.5, 0.6667, 0.5326], ["C", 0.5, 0.1667, 0.5326], ["C", 0.6667, 0.5, 0.5326], ["C", 0.8333, 0.8333, 0.5326], ["C", 0.6667, 1.0, 0.5326], ["C", 0.8333, 0.3333, 0.5326], ["C", 0.0, 0.6667, 0.5326], ["C", 0.0, 0.1667, 0.5326], ["Si", 0.1667, 0.5, 0.4911], ["Si", 0.3333, 0.8333, 0.4911], ["Si", 0.1667, 1.0, 0.4911], ["Si", 0.3333, 0.3333, 0.4911], ["Si", 0.5, 0.6667, 0.4911], ["Si", 0.5, 0.1667, 0.4911], ["Si", 0.6667, 0.5, 0.4911], ["Si", 0.8333, 0.8333, 0.4911], ["Si", 0.6667, 1.0, 0.4911], ["Si", 0.8333, 0.3333, 0.4911], ["Si", 0.0, 0.6667, 0.4911], ["Si", 0.0, 0.1667, 0.4911], ["C", 0.1667, 0.6667, 0.4772], ["C", 0.3333, 0.0, 0.4772], ["C", 0.1667, 0.1667, 0.4772], ["C", 0.3333, 0.5, 0.4772], ["C", 0.5, 0.8333, 0.4772], ["C", 0.5, 0.3333, 0.4772], ["C", 0.6667, 0.6667, 0.4772], ["C", 0.8333, 0.0, 0.4772], ["C", 0.6667, 0.1667, 0.4772], ["C", 0.8333, 0.5, 0.4772], ["C", 0.0, 0.8333, 0.4772], ["C", 0.0, 0.3333, 0.4772], ["Si", 0.1667, 0.6667, 0.4358], ["Si", 0.3333, 0.0, 0.4358], ["Si", 0.1667, 0.1667, 0.4358], ["Si", 0.3333, 0.5, 0.4358], ["Si", 0.5, 0.8333, 0.4358], ["Si", 0.5, 0.3333, 0.4358], ["Si", 0.6667, 0.6667, 0.4358], ["Si", 0.8333, 0.0, 0.4358], ["Si", 0.6667, 0.1667, 0.4358], ["Si", 0.8333, 0.5, 0.4358], ["Si", 0.0, 0.8333, 0.4358], ["Si", 0.0, 0.3333, 0.4358], ["C", 1.0, 0.5, 0.4221], ["C", 0.1667, 0.8333, 0.4221], ["C", 0.0, 0.0, 0.4221], ["C", 0.1667, 0.3333, 0.4221], ["C", 0.3333, 0.6667, 0.4221], ["C", 0.3333, 0.1667, 0.4221], ["C", 0.5, 0.5, 0.4221], ["C", 0.6667, 0.8333, 0.4221], ["C", 0.5, 1.0, 0.4221], ["C", 0.6667, 0.3333, 0.4221], ["C", 0.8333, 0.6667, 0.4221], ["C", 0.8333, 0.1667, 0.4221], ["Si", 1.0, 0.5, 0.3805], ["Si", 0.1667, 0.8333, 0.3805], ["Si", 0.0, 0.0, 0.3805], ["Si", 0.1667, 0.3333, 0.3805], ["Si", 0.3333, 0.6667, 0.3805], ["Si", 0.3333, 0.1667, 0.3805], ["Si", 0.5, 0.5, 0.3805], ["Si", 0.6667, 0.8333, 0.3805], ["Si", 0.5, 1.0, 0.3805], ["Si", 0.6667, 0.3333, 0.3805], ["Si", 0.8333, 0.6667, 0.3805], ["Si", 0.8333, 0.1667, 0.3805], ["C", 0.1667, 0.6667, 0.3667], ["C", 0.3333, 0.0, 0.3667], ["C", 0.1667, 0.1667, 0.3667], ["C", 0.3333, 0.5, 0.3667], ["C", 0.5, 0.8333, 0.3667], ["C", 0.5, 0.3333, 0.3667], ["C", 0.6667, 0.6667, 0.3667], ["C", 0.8333, 0.0, 0.3667], ["C", 0.6667, 0.1667, 0.3667], ["C", 0.8333, 0.5, 0.3667], ["C", 0.0, 0.8333, 0.3667], ["C", 0.0, 0.3333, 0.3667], ["H", 0.1667, 0.6667, 0.3432], ["H", 0.3333, 0.0, 0.3432], ["H", 0.1667, 0.1667, 0.3432], ["H", 0.3333, 0.5, 0.3432], ["H", 0.5, 0.8333, 0.3432], ["H", 0.5, 0.3333, 0.3432], ["H", 0.6667, 0.6667, 0.3432], ["H", 0.8333, 0.0, 0.3432], ["H", 0.6667, 0.1667, 0.3432], ["H", 0.8333, 0.5, 0.3432], ["H", 0.0, 0.8333, 0.3432], ["H", 0.0, 0.3333, 0.3432], ["Si", 0.0027, 0.5009, 0.9997], ["Si", 0.166, 0.8337, 0.9984], ["Si", 0.9978, 0.9969, 0.998], ["Si", 0.1668, 0.3328, 0.9983], ["Si", 0.3356, 0.6669, 0.9991], ["Si", 0.3315, 0.1676, 0.0005], ["Si", 0.5, 0.5015, 0.0003], ["Si", 0.668, 0.836, 0.0021], ["Si", 0.5012, 0.0044, 0.9998], ["Si", 0.6676, 0.3349, 0.9994], ["Si", 0.832, 0.6681, 0.9977], ["Si", 0.8372, 0.1692, 0.9979], ["C", 0.1691, 0.6681, 0.013], ["C", 0.3324, 0.9998, 0.0135], ["C", 0.1638, 0.1634, 0.0134], ["C", 0.3318, 0.4991, 0.0137], ["C", 0.4986, 0.8359, 0.0138], ["C", 0.4999, 0.3342, 0.0136], ["C", 0.6656, 0.6668, 0.0144], ["C", 0.8342, 0.0013, 0.0138], ["C", 0.6684, 0.1682, 0.0134], ["C", 0.8325, 0.5002, 0.0129], ["C", 0.9989, 0.8312, 0.0132], ["C", 0.0, 0.3322, 0.0138], ["Si", 0.1678, 0.6674, 0.0546], ["Si", 0.3332, 0.9999, 0.0549], ["Si", 0.1661, 0.1663, 0.0547], ["Si", 0.333, 0.5, 0.0549], ["Si", 0.4996, 0.8342, 0.0551], ["Si", 0.5005, 0.3341, 0.0551], ["Si", 0.6673, 0.6669, 0.0553], ["Si", 0.8345, 0.0012, 0.0549], ["Si", 0.668, 0.1675, 0.0548], ["Si", 0.8333, 0.5004, 0.0545], ["Si", 0.0001, 0.8334, 0.0545], ["Si", 0.0003, 0.3332, 0.0547], ["C", 0.1667, 0.5, 0.069], ["C", 0.3333, 0.8333, 0.069], ["C", 0.1667, 1.0, 0.069], ["C", 0.3333, 0.3333, 0.069], ["C", 0.5, 0.6667, 0.069], ["C", 0.5, 0.1667, 0.069], ["C", 0.6667, 0.5, 0.069], ["C", 0.8333, 0.8333, 0.069], ["C", 0.6667, 1.0, 0.069], ["C", 0.8333, 0.3333, 0.069], ["C", 0.0, 0.6667, 0.069], ["C", 0.0, 0.1667, 0.069], ["Si", 0.1667, 0.5, 0.1105], ["Si", 0.3333, 0.8333, 0.1105], ["Si", 0.1667, 1.0, 0.1105], ["Si", 0.3333, 0.3333, 0.1105], ["Si", 0.5, 0.6667, 0.1105], ["Si", 0.5, 0.1667, 0.1105], ["Si", 0.6667, 0.5, 0.1105], ["Si", 0.8333, 0.8333, 0.1105], ["Si", 0.6667, 1.0, 0.1105], ["Si", 0.8333, 0.3333, 0.1105], ["Si", 0.0, 0.6667, 0.1105], ["Si", 0.0, 0.1667, 0.1105], ["C", 0.1667, 0.6667, 0.1244], ["C", 0.3333, 0.0, 0.1244], ["C", 0.1667, 0.1667, 0.1244], ["C", 0.3333, 0.5, 0.1244], ["C", 0.5, 0.8333, 0.1244], ["C", 0.5, 0.3333, 0.1244], ["C", 0.6667, 0.6667, 0.1244], ["C", 0.8333, 0.0, 0.1244], ["C", 0.6667, 0.1667, 0.1244], ["C", 0.8333, 0.5, 0.1244], ["C", 0.0, 0.8333, 0.1244], ["C", 0.0, 0.3333, 0.1244], ["Si", 0.1667, 0.6667, 0.1658], ["Si", 0.3333, 0.0, 0.1658], ["Si", 0.1667, 0.1667, 0.1658], ["Si", 0.3333, 0.5, 0.1658], ["Si", 0.5, 0.8333, 0.1658], ["Si", 0.5, 0.3333, 0.1658], ["Si", 0.6667, 0.6667, 0.1658], ["Si", 0.8333, 0.0, 0.1658], ["Si", 0.6667, 0.1667, 0.1658], ["Si", 0.8333, 0.5, 0.1658], ["Si", 0.0, 0.8333, 0.1658], ["Si", 0.0, 0.3333, 0.1658], ["C", 1.0, 0.5, 0.1795], ["C", 0.1667, 0.8333, 0.1795], ["C", 0.0, 0.0, 0.1795], ["C", 0.1667, 0.3333, 0.1795], ["C", 0.3333, 0.6667, 0.1795], ["C", 0.3333, 0.1667, 0.1795], ["C", 0.5, 0.5, 0.1795], ["C", 0.6667, 0.8333, 0.1795], ["C", 0.5, 1.0, 0.1795], ["C", 0.6667, 0.3333, 0.1795], ["C", 0.8333, 0.6667, 0.1795], ["C", 0.8333, 0.1667, 0.1795], ["Si", 1.0, 0.5, 0.2211], ["Si", 0.1667, 0.8333, 0.2211], ["Si", 0.0, 0.0, 0.2211], ["Si", 0.1667, 0.3333, 0.2211], ["Si", 0.3333, 0.6667, 0.2211], ["Si", 0.3333, 0.1667, 0.2211], ["Si", 0.5, 0.5, 0.2211], ["Si", 0.6667, 0.8333, 0.2211], ["Si", 0.5, 1.0, 0.2211], ["Si", 0.6667, 0.3333, 0.2211], ["Si", 0.8333, 0.6667, 0.2211], ["Si", 0.8333, 0.1667, 0.2211], ["C", 0.1667, 0.6667, 0.2349], ["C", 0.3333, 0.0, 0.2349], ["C", 0.1667, 0.1667, 0.2349], ["C", 0.3333, 0.5, 0.2349], ["C", 0.5, 0.8333, 0.2349], ["C", 0.5, 0.3333, 0.2349], ["C", 0.6667, 0.6667, 0.2349], ["C", 0.8333, 0.0, 0.2349], ["C", 0.6667, 0.1667, 0.2349], ["C", 0.8333, 0.5, 0.2349], ["C", 0.0, 0.8333, 0.2349], ["C", 0.0, 0.3333, 0.2349], ["H", 0.1667, 0.6667, 0.2584], ["H", 0.3333, 0.0, 0.2584], ["H", 0.1667, 0.1667, 0.2584], ["H", 0.3333, 0.5, 0.2584], ["H", 0.5, 0.8333, 0.2584], ["H", 0.5, 0.3333, 0.2584], ["H", 0.6667, 0.6667, 0.2584], ["H", 0.8333, 0.0, 0.2584], ["H", 0.6667, 0.1667, 0.2584], ["H", 0.8333, 0.5, 0.2584], ["H", 0.0, 0.8333, 0.2584], ["H", 0.0, 0.3333, 0.2584], ["O", 0.3039, 0.1594, 0.8197], ["Y", 0.7758, 0.9362, 0.8583], ["O", 0.4973, 0.9936, 0.6388], ["Y", 0.1651, 0.4619, 0.6681], ["O", 0.8228, 0.5217, 0.7225], ["Ge", 0.1801, 0.168, 0.6598], ["O", 0.0908, 0.8767, 0.8049], ["O", 0.6241, 0.4911, 0.6848], ["O", 0.7413, 0.2277, 0.9074], ["O", 0.8865, 0.43, 0.8274], ["O", 0.6865, 0.9117, 0.6938], ["O", 0.0382, 0.016, 0.6381], ["Y", 0.0726, 0.0951, 0.7307], ["O", 0.4455, 0.4472, 0.7766], ["O", 0.3431, 0.1928, 0.6364], ["O", 0.1417, 0.3684, 0.8424], ["Y", 0.6468, 0.6347, 0.7857], ["Y", 0.4916, 0.8267, 0.6649], ["O", 0.9864, 0.6679, 0.9139], ["O", 0.205, 0.0352, 0.6836], ["O", 0.1699, 0.8376, 0.9632], ["O", 0.8899, 0.8719, 0.7292], ["O", 0.9856, 0.9868, 0.9628], ["O", 0.1985, 0.332, 0.7436], ["O", 0.1462, 0.6432, 0.7414], ["Y", 0.6973, 0.2305, 0.8099], ["O", 0.1237, 0.9651, 0.9113], ["O", 0.5546, 0.1983, 0.8524], ["Ge", 0.2775, 0.9844, 0.8164], ["O", 0.1657, 0.3201, 0.9636], ["O", 0.4881, 0.5, 0.6351], ["O", 0.1685, 0.827, 0.6369], ["O", 0.3456, 0.3158, 0.6817], ["O", 0.9814, 0.7328, 0.6896], ["Y", 0.6926, 0.9155, 0.743], ["Ge", 0.1982, 0.4005, 0.8804], ["O", 0.8599, 0.9965, 0.907], ["O", 0.5018, 0.5118, 0.9641], ["O", 0.6731, 0.2295, 0.7018], ["Y", 0.9163, 0.6574, 0.8274], ["O", 0.623, 0.6673, 0.7327], ["Ge", 0.6236, 0.5457, 0.8666], ["Y", 0.075, 0.1614, 0.9288], ["O", 0.5087, 0.2863, 0.7371], ["O", 0.3021, 0.8257, 0.9107], ["O", 0.0082, 0.4988, 0.6389], ["O", 0.6697, 0.538, 0.8291], ["Y", 0.8575, 0.7922, 0.9222], ["O", 0.8289, 0.6557, 0.6399], ["Y", 0.0085, 0.3767, 0.7452], ["Y", 0.392, 0.0615, 0.7193], ["Y", 0.8419, 0.4883, 0.6727], ["O", 0.46, 0.8973, 0.7314], ["O", 0.282, 0.8321, 0.69], ["Y", 0.4335, 0.4539, 0.7281], ["O", 0.0066, 0.5, 0.965], ["O", 0.0537, 0.3577, 0.9044], ["O", 0.6577, 0.8157, 0.6389], ["Ge", 0.5019, 0.3758, 0.6576], ["O", 0.5079, 0.0248, 0.9629], ["O", 0.5997, 0.7305, 0.9159], ["O", 0.0641, 0.1904, 0.685], ["O", 0.6531, 0.3233, 0.9628], ["Ge", 0.1536, 0.8234, 0.9244], ["O", 0.5358, 0.8284, 0.8356], ["O", 0.5196, 0.7556, 0.7765], ["O", 0.5804, 0.9635, 0.8862], ["O", 0.8368, 0.1645, 0.9623], ["O", 0.3377, 0.5742, 0.8813], ["Y", 0.9196, 0.4341, 0.9242], ["O", 0.3221, 0.649, 0.6376], ["Ge", 0.9942, 0.9797, 0.8102], ["O", 0.0998, 0.4256, 0.7902], ["O", 0.6546, 0.8316, 0.9661], ["Ge", 0.528, 0.8857, 0.8004], ["Ge", 0.1419, 0.8543, 0.6728], ["O", 0.9804, 0.4018, 0.6954], ["Y", 0.9935, 0.7415, 0.7448], ["O", 0.3446, 0.6179, 0.7009], ["Ge", 0.3047, 0.7335, 0.722], ["Y", 0.3547, 0.7766, 0.8685], ["Y", 0.8317, 0.1537, 0.6859], ["Ge", 0.695, 0.3441, 0.7326], ["O", 0.8097, 0.8457, 0.8107], ["O", 0.4652, 0.1672, 0.9109], ["O", 0.641, 0.3415, 0.6392], ["Y", 0.6825, 0.002, 0.9301], ["O", 0.1745, 0.3155, 0.6355], ["O", 0.6827, 0.0397, 0.787], ["O", 0.0521, 0.1016, 0.7814], ["O", 0.8843, 0.1398, 0.733], ["O", 0.7735, 0.1426, 0.8468], ["O", 0.7898, 0.7197, 0.8729], ["Ge", 0.5088, 0.6647, 0.948], ["Y", 0.315, 0.125, 0.8756], ["O", 0.8584, 0.6398, 0.7822], ["O", 0.8359, 0.1778, 0.6388], ["Y", 0.7572, 0.7417, 0.6904], ["O", 0.011, 0.0373, 0.8461], ["O", 0.3406, 0.1692, 0.9645], ["Y", 0.2387, 0.3157, 0.7947], ["O", 0.1946, 0.9707, 0.7412], ["O", 0.2394, 0.2678, 0.8914], ["O", 0.3575, 0.6693, 0.963], ["O", 0.1469, 0.6481, 0.8372], ["Ge", 0.0689, 0.4702, 0.8251], ["O", 0.7753, 0.3165, 0.7637], ["Ge", 0.4918, 0.1756, 0.9473], ["O", 0.2743, 0.9276, 0.8525], ["O", 0.8187, 0.6682, 0.9629], ["O", 0.41, 0.9654, 0.7968], ["Ge", 0.6555, 0.1463, 0.8743]]}, "definitions": "The barrier for holes is the channel's valence edge less the insulator's, and that for electrons is the insulator's conduction edge less the channel's. By our own rule, the glass's valence edge passes over one filled level for every 20 anions, which in oxides usually puts it 0.2 to 0.7 eV under the highest, and with nitrogen can put it further. Its conduction edge passes over up to as many empty levels that are spread over fewer than ten atoms.", "notes_on_the_results": {"why_null": "Most of this design's stacks have no gap, so charge can cross their interfaces and pin the line-up. The mean barriers are left null, as are those of each stack with no gap."}, "run_times": ["r²SCAN and HSE06 on the channel's crystal (8 atoms): 8 s on 16 vCPUs (Intel Xeon).", "melt, quench and vibrations of the glass with PET-MAD, 6 runs (108 atoms): 858 to 2,234 s each on 4 vCPUs (AMD EPYC, Intel Xeon).", "r²SCAN relaxation of the glass in the DFT code, 6 runs (108 atoms): 226 to 385 s each on 16 vCPUs (AMD EPYC, Intel Xeon).", "levels of the glass in the DFT code, once with HSE06 and twice with dielectric-dependent PBE0, 6 runs (108 atoms): 315 to 548 s each on 16 vCPUs (AMD EPYC).", "melt and quench of the insulator on the channel with PET-MAD, 10 runs (280 atoms): 700 to 2,148 s each on 16 vCPUs (AMD EPYC, Intel Xeon).", "r²SCAN relaxation of the stack in the DFT code, 10 runs (376 atoms): 176 to 709 s each on 16 vCPUs (AMD EPYC, Intel Xeon)."]}